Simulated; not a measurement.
{"formula": "PbSnTe2", "space_group": "P4/mmm", "property": "point defect", "of": {"defect": "Pb vacancy"}, "method": {"name": "HSE06 supercell at one k-point, with the atoms held where r²SCAN+rVV10 left them after a search in PBEsol, and corrected for its size", "program": "VASP 6.6.1, with our DFT code for the band gap and the permittivities, and pydefect 0.10.1 for the correction", "known_error": "This sort of defect wasn't checked systematically, but donors' levels deeper than 0.1 eV were 0.3 eV from measured ones on average, and anion vacancies' 0.5 eV."}, "notes": ["At a charge of 0 or above, the vacancy's holes can bond the anions around it in many ways. So further starting structures brought those anions together, or moved one towards the empty site. The most promising new structures, if any, were also relaxed in r²SCAN+rVV10, and count where it finds them clearly lower. A still lower one isn't ruled out.", "A shallow level's depth isn't the hybrid's own, since the model takes its mass and permittivity from the study in r²SCAN.", "The remaining notes are on the crystal's structure and ground state.", "Without spin–orbit coupling, the gap in r²SCAN+rVV10 of a compound of Pb, Bi or Po can be far wider than the real one, as it is in PbTe and Bi₂Te₃.", "With spin–orbit coupling a gap in r²SCAN+rVV10 is usually too narrow, so it needn't be nearer the real one than the gap without."], "caution": "Some of these results are doubtful; see the notes after them.", "values": {"host_band_gap_eV": 0.28, "stable_charges": [0, -1, -2], "transition_levels": [{"charges": "0/-1", "above_valence_band_eV": 0.0, "below_conduction_band_eV": 0.28, "kind": "shallow acceptor"}, {"charges": "-1/-2", "above_valence_band_eV": 0.0, "below_conduction_band_eV": 0.28, "kind": "shallow acceptor"}]}, "structure": {"cell": {"a": 4.537, "c": 6.414}, "sites": [["Pb", "1a", 0, 0, 0], ["Sn", "1d", 0.5, 0.5, 0.5], ["Te", "1b", 0, 0, 0.5], ["Te", "1c", 0.5, 0.5, 0]], "relaxed_in": "r²SCAN+rVV10", "starting_structure": "an ordered model of a disordered alloy, made by putting other elements into a structure from the Materials Project or the Crystallography Open Database and relaxing it with the learned potential PET-OMat"}, "ground_state": {"method": "r²SCAN+rVV10", "program": "our DFT code", "energy_above_hull_meV_per_atom": 8, "magnetic_order": "none"}, "notes_on_the_results": {"notes": ["Charges from +4 to −2 were calculated, in a supercell of 48 atoms whose images lie 12.0 Å apart. There, at one mean-value k-point, away from Γ, VASP relaxed 29 defect structures with PBEsol, and then, with r²SCAN+rVV10, the best at each charge that the defect held. A relaxation stops, often at its first step in the second functional, once it is predicted to gain under 4 meV more in the first or 8 meV in the second, and that gain is counted. One that runs out of steps may have up to 50 meV left. The size correction (after Kumagai and Oba) uses a static permittivity taken as over 200. In our DFT code's perturbation theory with r²SCAN a polar vibration is imaginary, at 43i cm⁻¹, perhaps only for want of k-points, and that vibration is taken as real and very soft. That functional gives this crystal a direct gap of only 0.16 eV, so the permittivity is a rough one, from a coarse k-mesh that avoids the points of high symmetry.", "VASP then ran HSE06 on two of the defect's structures and on the perfect cell, with the atoms held. Those are the states that were stable in r²SCAN or might become so, and the hybrid hasn't tested any other charge. The valence-band top is the perfect cell's highest level, moved by r²SCAN's step from its k-point to the true top, and the gap of 0.3 eV is HSE06's by our DFT code. Spin–orbit coupling is left out, and may narrow that gap by up to about 1 eV.", "As the Fermi level rises through the gap, the defect's charge goes from 0 to −1, then −2. (0/−1) is shallow: no deeper state of its hole was found, and a hydrogen-like model with a calculated band mass of 0.069 free-electron masses binds it by under 0.01 eV. (−1/−2) is shallow: no deeper state of its hole was found, and a hydrogen-like model with a calculated band mass of 0.069 free-electron masses binds it by under 0.01 eV. No positive state was found to be stable in the gap.", "Counting from the valence-band top, the study from r²SCAN+rVV10's energies, in the same gap, has (0/−1) shallow, under 0.01 eV from the valence-band top by a hydrogen-like model; (−1/−2) shallow, under 0.01 eV from the valence-band top by a hydrogen-like model.", "At a charge of −2, its 6 nearest Te (at first 3.21 Å away) move about 0.1 Å inwards.", "With so narrow a gap in r²SCAN the bands are far from parabolic, so the band mass is rough, and so is a shallow level's depth.", "Another form of this crystal is 3 meV per atom lower, so this one may be unstable to a distortion that this supercell can't hold."]}, "run_times": {"this_property": ["Our DFT code, r²SCAN single point, 2 runs (4 atoms): 3 s (256 k-points) and 4 s (64 k-points) on 4 vCPUs.", "Our DFT code, r²SCAN single point with band energies, 4 runs (4 atoms, 245 k-points): from 4 s (bands at 4 k-points) to 7 s (bands at 100 k-points) on 4 vCPUs, summing to 22 s.", "Our DFT code, HSE06 single point with band energies, 4 runs (4 atoms, 108 k-points): from 21 s (bands at 1 k-point) to 33 s (bands at 4 k-points) on 16 vCPUs (AMD EPYC), summing to 1.8 min.", "Our DFT code, r²SCAN DFPT permittivity and Born charges with their ground state (4 atoms, 64 k-points): 60 s on 4 vCPUs (AMD EPYC 9R45).", "Our DFT code, r²SCAN DFPT Γ-point phonons with their ground state (4 atoms, 64 k-points): 3.6 min on 4 vCPUs (Intel Xeon 6975P-C).", "pydefect, finite-size charge corrections, 28 runs: 2 to 4 s each on 4 vCPUs, summing to 66 s.", "Its runs, timed or not, include those on the perfect crystal, and the semilocal search for the defect's structures."]}}